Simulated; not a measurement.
{"formula": "BaBi2Nb2O9", "space_group": "I4/mmm", "property": "refractive index and optical absorption", "method": {"name": "r²SCAN by independent particles, moved to HSE06's gap, without excitons, local fields, phonons or spin–orbit coupling", "program": "dft", "known_error": "In our tests on 54 crystals with direct gaps over 1.2 eV, it missed the refractive index measured below the gap by 3% on average, while Abbe numbers were about a quarter too high, and absorption near the edge was often only half the measured."}, "notes": ["If p, d or f levels of Bi form a band edge, spin–orbit coupling mixes them, which can brighten a weak or forbidden transition, though not one that parity forbids.", "The onsets share the error of HSE06's gap. In our tests on 25 oxides of early transition metals to which it gave 2 to 4 eV, HSE06 missed the measured gap, mostly an edge of absorption, by 0.4 eV on average, and was usually too wide.", "Coordinates of k are in the reciprocal axes of the conventional cell.", "The remaining notes are on the crystal's structure and ground state.", "The gap in r²SCAN is typically 20 to 30% too narrow, by our tests."], "caution": "Some of these results are doubtful; see the notes after them.", "structure": {"cell": {"a": 3.943, "c": 24.663}, "sites": [["Ba", "2a", 0, 0, 0], ["Bi", "4e", 0, 0, 0.2012], ["Nb", "4e", 0, 0, 0.4105], ["O", "2b", 0, 0, 0.5], ["O", "4d", 0, 0.5, 0.25], ["O", "4e", 0, 0, 0.3351], ["O", "8g", 0, 0.5, 0.0822]], "relaxed_in": "r²SCAN", "starting_structure": "a calculated one from the Open Quantum Materials Database"}, "values": {"refractive_index_at_long_wavelengths": 2.34, "electronic_permittivity": 5.46, "refractive_index_at_589_nm": 2.42, "refractive_index_at_589_nm_by_polarisation": {"across c": 2.44, "along c": 2.39}, "birefringence_at_long_wavelengths": 0.046, "birefringence_at_589_nm": 0.051, "abbe_number": 22, "onset_of_direct_absorption_at_1_per_μm_eV": 4.14, "onset_above_band_gap_eV": 1.31, "onset_of_direct_absorption_at_10_per_μm_eV": 4.27, "direct_absorption_at_589_nm_per_μm": 0, "efficiency_of_an_ideal_solar_cell_0.5_μm_thick_by_direct_absorption_percent": 0.3}, "ground_state": {"method": "r²SCAN", "program": "dft", "energy_above_hull_meV_per_atom": 21, "magnetic_order": "none"}, "notes_on_the_results": {"notes": ["Every transition is moved up by 0.95 eV, which makes the least direct gap 3.21 eV, as in HSE06. The band gap in HSE06 is 2.84 eV, and without phonons nothing is absorbed between the two.", "The transition across r²SCAN's least direct gap, at the zone-boundary point k = (0, 0, 1), is weak: its Kane energy 2|p|²/m is 0.08 eV, as a mean over polarisations (0.12 across c and 0.00 along c). That is summed over the 2 transitions within about 0.03 eV of the lowest. The first transition at that point whose mean Kane energy is 1 eV or more lies 0.98 eV higher.", "Direct absorption that is under 1 per μm, but can still matter in a thick piece, begins at the least direct gap of 3.21 eV.", "The polarisations' onsets lie close together: their spread, from where one reaches 1 per μm to where all do, is 0.01 eV.", "Up to 10 eV, the mean ε₂, smoothed, has peaks of 10 at 6.0 eV and 5.7 at 9.4 eV.", "Sunlight (AM1.5G) offers 2.8 mA/cm² above the band gap of 2.84 eV, of which a film 500 nm thick on a mirror, with no reflection at its front, absorbs 0.1. With only the radiative loss of a perfect absorber with that gap, a film's efficiency would be 0.3%. That counts only direct absorption. With so indirect a gap a real film also absorbs with a phonon's help, as silicon does, and could be far more efficient.", "Spin–orbit coupling, which is left out, narrows the least direct gap by 0.06 eV, and may move the onsets by as much.", "The remaining notes are on the crystal's structure and ground state.", "The crystal lies 21 meV per atom above another structure of this formula, one from the Materials Project in space group Cmc2_1."]}, "run_times": {"this_property": ["HSE06 single point with band energies (14 atoms, 49 k-points, bands at 2 k-points): 25 s on 16 vCPUs (AMD EPYC).", "r²SCAN single point with independent-particle optics, 2 runs (14 atoms, 100 k-points): 7 s (1 k-point for the optics, 36 empty bands) and 95 s (57 empty bands) on 4 vCPUs (AMD EPYC).", "Together these used 13 vCPU-minutes."]}}